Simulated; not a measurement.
{"formula": "CeBr3", "space_group": "Cmcm", "property": "relaxed structure and formation energy", "method": {"name": "r²SCAN+rVV10", "program": "dft", "known_error": "On layered crystals in our tests, it missed measured formation enthalpies by 0.08 eV per atom and volumes by 1.9% on average. Its competing phases and elements may have used any of our builds. Put on one zero, their energies agreed within 0.13 meV per atom in nine of ten, but about one magnetic run in fifty ended in another state."}, "notes": ["A learned potential took the relaxation's first steps, and DFT finished it. No distortion of lower symmetry was looked for, except any that an order of spins or orbitals brings, so the crystal may be unstable against one.", "The hull is built from a list of measured and predicted phases of these elements, in the same method. Most of those were relaxed by a learned potential and then loosely by DFT, which in a few left the potential's cell as it was.", "A label such as Br1 counts that element's sites, in the structure's order.", "The formation energy is relative to fcc Ce and solid Br₂.", "r²SCAN leaves the 4f electron of trivalent Ce at the Fermi level, which can make an insulator a metal. A partly filled 4f shell has several states in r²SCAN, and a calculation can end in one that is up to 0.1 eV per atom above the lowest.", "r²SCAN+rVV10 can choose the wrong magnetic order, or give one to a crystal that really has none.", "The moment on Ce is the spin alone, without the orbital moment, which opposes the spin and is usually larger."], "caution": "Some of these results are doubtful; see the notes after them.", "values": {"formation_energy_eV_per_atom": -2.177, "energy_above_hull_meV_per_atom": 8, "cohesive_energy_eV_per_atom": 4.37, "band_gap_eV": 1.02, "gap_is_direct": false, "least_direct_gap_eV": 1.06, "density_g_per_cm3": 5.24, "volume_Å3_per_atom": 30.09, "magnetic_order": "antiferromagnetic", "kind_of_order_is_decided_in_this_method": false, "net_moment_μB_per_formula_unit": 0.0, "dimensions_of_bonding": 2, "is_polar": false, "nearest_neighbours_Å": {"Ce–Br": 2.94}, "neighbours": {"Ce": "8 Br (2 at 2.94, 4 at 3.04 and 2 at 3.15 Å)", "Br1": "2 Ce at 2.94 Å (90° apart)", "Br2": "3 Ce (2 at 3.04 and 1 at 3.15 Å)"}, "lowest_mixture_of_other_formulas": [{"formula": "Ce2Br5", "space_group": "P2_1/m", "share_of_atoms": 0.583, "formation_energy_eV_per_atom": -2.117, "structure_is_from": "the Materials Project"}, {"formula": "CeBr4", "space_group": "I4_1/a", "share_of_atoms": 0.417, "formation_energy_eV_per_atom": -1.754, "structure_is_by_analogy": true}], "energy_above_that_mixture_meV_per_atom": -211}, "measured": ["Measured on CeBr3 (hexagonal, P63/m): density 5.18 g/cm³ (298 K).", "Measured on CeBr3 (P63/m): density 5.2 g/cm³ (single crystal).", "Measured on CeBr3 (P63/m): density 5.2 g/cm³ (single crystal, undoped).", "Measured on CeBr3 (P63/m): formation enthalpy -891.4 kJ/mol (298 K).", "Measured on CeBr3 (P63/m): formation enthalpy -882.82 kJ/mol (298.15 K).", "Measured on CeBr3 (P63/m): formation enthalpy -891.4 kJ/mol, or -2.31 eV/atom (298 K).", "Measured on CeBr3 (P63/m): optical gap 3.6 eV (film, lowest absorption peak)."], "structure": {"cell": {"a": 4.154, "b": 12.59, "c": 9.207}, "sites": [["Ce", "4c", 0, 0.2433, 0.25], ["Br", "4c", 0, 0.5785, 0.25], ["Br", "8f", 0, 0.1438, 0.564]], "relaxed_in": "r²SCAN+rVV10", "before_relaxation": {"source": "a calculated one from the Open Quantum Materials Database", "space_group": "Cmcm", "cell": {"a": 4.19, "b": 13.403, "c": 9.283}, "sites": [["Ce", "4c", 0, 0.2427, 0.25], ["Br", "4c", 0, 0.5862, 0.25], ["Br", "8f", 0, 0.1479, 0.5649]]}}, "notes_on_the_results": {"notes": ["Through its 8 Br, Ce shares faces with 2 Ce, and edges with 4 Ce.", "The strongest bonds, judged by their lengths, form layers, and the shortest contact between those is Br–Br at 3.81 Å.", "The crystal lies 8 meV per atom above another structure of this formula, one from the Materials Project in space group P6_3/m. That structure has a formation energy of −2.185 eV per atom and 30.3 Å³ per atom, and is listed with 8 atoms in its primitive cell. On its own mesh of k-points, that structure's gap is 1.0 eV in r²SCAN+rVV10 (a full calculation may find another magnetic order, and a gap that differs by about 1 eV). The Materials Project or the COD lists a sample in that space group.", "The magnetic order is undecided, since the states that were compared may fill their orbitals differently.", "Relaxing the crystal in its magnetic order failed or led to another order, so its structure is not its own minimum.", "The band gap is indirect, from Γ to a point near k = (0.43, 1, 0). The least direct gap lies at Γ. Here k is in the reciprocal axes of the conventional cell.", "Beside the open 4f shell of trivalent Ce, the gap in r²SCAN+rVV10 usually opens at the 4f levels, and one of this size was typically a third of HSE06's in our tests."]}, "run_times": {"relaxation_and_ground_state": ["The learned potential PET-MAD, first guess at the structure, which DFT may not use (8 atoms): 14 s on 4 vCPUs (AMD EPYC).", "r²SCAN+rVV10 single point, 6 runs (spin-polarised): from 69 s (8 atoms, 48 k-points, light settings) to 3.3 min (16 atoms, 24 k-points, light settings) on 4 vCPUs (Intel Xeon), summing to 12 min.", "r²SCAN+rVV10 single point, 5 runs (spin-polarised): from 16 s (16 atoms, 24 k-points, light settings) to 2.7 min (8 atoms, 162 k-points) on 16 vCPUs, summing to 5.2 min.", "r²SCAN+rVV10 relaxation, 6 runs (8 atoms, spin-polarised): from 38 s (162 k-points, 2 steps) to 8.3 min (162 k-points, 7 steps) on 16 vCPUs, summing to 19 min.", "r²SCAN+rVV10 single point (8 atoms, 48 k-points, light settings): 10 s on 4 vCPUs (Intel Xeon).", "r²SCAN+rVV10 single point with band energies, 3 runs (8 atoms, 162 k-points, spin-polarised): from 73 s (bands at 34 k-points) to 2.6 min (bands at 63 k-points) on 16 vCPUs (Intel Xeon), summing to 5.2 min.", "Together these used 8.7 vCPU-hours."]}}